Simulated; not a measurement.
{"formula": "NbO2", "space_group": "I4_1/a", "property": "band gap under pressure", "method": {"name": "r²SCAN, from cells of slightly less and more volume with the shape and atoms relaxed, at 0 K", "program": "dft", "known_error": "In our tests of r²SCAN on nine mostly stiff crystals without moments, the gap's dE/d ln V was on average 1.0 eV from the measured one and its dE/dP 7 meV per GPa, though a soft crystal's error per GPa can be many times that."}, "caution": "Some of these results are doubtful; see the notes after them.", "structure": {"origin_choice": 2, "cell": {"a": 13.728, "c": 5.99}, "sites": [["Nb", "16f", 0.1139, 0.1244, 0.4736], ["Nb", "16f", 0.1251, 0.3845, 0.2206], ["O", "16f", 0.0127, 0.3742, 0.9897], ["O", "16f", 0.0259, 0.3757, 0.5032], ["O", "16f", 0.1251, 0.0129, 0.2572], ["O", "16f", 0.125, 0.0238, 0.7486]], "relaxed_in": "r²SCAN", "starting_structure": "a measured one from the Crystallography Open Database"}, "values": {"gap_slope_with_pressure_meV_per_GPa": 0.2, "gap_slope_with_log_volume_eV": -0.06, "least_direct_gap_slope_with_log_volume_eV": 0.61, "hydrostatic_bulk_modulus_GPa": 237}, "measured": ["Measured: bulk modulus 236 GPa (distorted rutile (alpha), single crystal, ultrasonic measurements).", "Measured: bulk modulus 235 GPa."], "ground_state": {"method": "r²SCAN", "program": "dft", "energy_above_hull_meV_per_atom": 0, "band_gap_eV": 0.71, "magnetic_order": "none"}, "notes_on_the_results": {"notes": ["With 2% less and more volume (steps of 0.02 in ln V), and the shape and atoms relaxed, the pressure changes by +4.99 and −4.49 GPa, which is a bulk modulus of 237 GPa. Each 1% of volume changes a by 0.36% and c by 0.28%.", "The r²SCAN gap changes by +3 meV when squeezed and by +1 meV when stretched, so dE/d ln V is −0.06 eV and dE/dP is 0.2 meV per GPa. The two sides differ, so that slope is rough.", "The least direct gap changes by −11 meV when squeezed and by +14 meV when stretched, so its dE/d ln V is 0.61 eV and its dE/dP is −2.6 meV per GPa.", "A slope of under 1 eV in the volume is within the method's error, so even its sign is unsure.", "The remaining notes are on the crystal's structure and ground state.", "At its size, the gap in r²SCAN is typically 20 to 40% too narrow, by our tests, and can be under half the real one."]}, "run_times": {"this_property": ["r²SCAN relaxation in a fixed cell, 5 runs (48 atoms, 81 k-points): from 73 s (2 steps) to 2.7 min (6 steps) on 16 vCPUs, summing to 8.8 min.", "r²SCAN single point with band energies, 3 runs (48 atoms, bands at 36 k-points): from 24 s (45 k-points) to 39 s (48 k-points) on 16 vCPUs, summing to 89 s.", "Together these used 2.7 vCPU-hours."]}}